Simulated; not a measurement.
{"formula": "HoAsO", "space_group": "Imm2", "property": "relaxed structure and formation energy", "method": {"name": "r²SCAN", "program": "our DFT code", "known_error": "On compounds of trivalent lanthanides with 4f in the core in our tests, it missed measured volumes by 1.5% and five formation enthalpies by 0.1 eV per atom on average. Its competing phases and elements may have used any of our builds. Put on one zero, their energies agreed within 0.13 meV per atom in nine of ten, but about one magnetic run in fifty ended in another state."}, "notes": ["A learned potential took the relaxation's first steps, and DFT finished it. No distortion of lower symmetry was looked for, except any that an order of spins or orbitals brings, so the crystal may be unstable against one.", "The hull is built from a list of measured and predicted phases of these elements, in the same method. Most of those were relaxed by a learned potential and then loosely by DFT, which in a few left the potential's cell as it was.", "The states at the Fermi level are averaged over about 0.1 eV.", "A label such as As1 counts that element's sites, in the structure's order.", "Our list of phases has no other structure of this formula, so none was compared.", "Ho is calculated as trivalent, with its 4f electrons held in the core, so their moment and levels are left out. Its PAW file is pslibrary's, regenerated with an added f projector that was set by agreement with VASP.", "Holding 4f in the core leaves false steps in formation energy from one lanthanide to the next. In our tests against measurement, and relative to La₂O₃, the sesquioxides in plain r²SCAN are bound too weakly by 0.4 eV for each Pr, 0.25 for Nd and 0.1 for Sm, and too strongly by up to 0.1 for Tb to Er and 0.2 for Tm. Gd's and Lu's, with 4f in the valence, are 0.15 and 0.2 too weak on that scale. The steps are smaller in alloys. The energy above the hull mostly cancels these steps. A frozen 4f shell overstates the lanthanides' contraction."], "values": {"formation_energy_eV_per_atom": -2.59, "energy_above_hull_meV_per_atom": 4, "band_gap_eV": 0.0, "states_at_fermi_level_per_eV_per_atom": 0.13, "unenhanced_sommerfeld_coefficient_mJ_per_K2_per_mol_of_atoms": 0.31, "density_g_per_cm3": 7.85, "volume_Å3_per_atom": 18.05, "magnetic_order_without_4f_moments": "none", "dimensions_of_bonding": 3, "is_polar": true, "nearest_neighbours_Å": {"Ho–O": 2.23, "As–As": 2.57}, "neighbours": {"Ho": "4 O at 2.23 Å and 4 As (1 at 3.13 and 3 at 3.15 Å) [distorted HoO₄As₄ cube]", "As1": "4 As (2 at 2.57 and 2 at 3.00 Å, the nearest two 100° apart) and 4 Ho (2 at 3.13 and 2 at 3.15 Å)", "As2": "4 As (2 at 2.57 and 2 at 3.00 Å, the nearest two 100° apart) and 4 Ho at 3.15 Å", "O": "4 Ho at 2.23 Å"}, "shortest_distances_of_other_pairs_Å": {"Ho–Ho": 3.5}, "lowest_mixture_of_other_formulas": [{"formula": "Ho2O3", "space_group": "Ia-3", "share_of_atoms": 0.556, "formation_energy_eV_per_atom": -3.946, "structure_is_from": "the Materials Project"}, {"formula": "HoAs", "space_group": "Fm-3m", "share_of_atoms": 0.222, "formation_energy_eV_per_atom": -1.811, "structure_is_from": "the Materials Project"}, {"formula": "As", "share_of_atoms": 0.222}], "energy_above_that_mixture_meV_per_atom": 4}, "structure": {"cell": {"a": 3.921, "b": 14.065, "c": 3.927}, "sites": [["Ho", "4d", 0, 0.1742, 0], ["As", "2a", 0, 0, 0.5042], ["As", "2b", 0, 0.5, 0.5821], ["O", "4d", 0, 0.2497, 0.4998]], "relaxed_in": "r²SCAN", "before_relaxation": {"source": "a guess, made by putting other elements into another crystal's structure, and relaxing or resizing it with learned potentials", "space_group": "Imm2", "cell": {"a": 3.905, "b": 14.063, "c": 3.945}, "sites": [["Ho", "4d", 0, 0.1744, 0], ["As", "2a", 0, 0, 0.4979], ["As", "2b", 0, 0.5, 0.5695], ["O", "4d", 0, 0.2494, 0.4996]]}}, "notes_on_the_results": {"notes": ["Through its 4 As and 4 O, Ho shares a face with 1 Ho, edges with 8 Ho, and corners with 4 Ho.", "The formation energy is relative to hcp Ho (taken without spin, though weak 5d moments would lower that metal by about 20 meV per atom in r²SCAN with 4f frozen), black As (not its usual form) and O₂ molecules.", "The relaxed crystal is itself among the listed phases, one built by analogy with a form of CeAsO.", "No lower state came from starting with parallel spins.", "Its electrons could fill whole bands, but these overlap the next by at least 1.26 eV."]}, "run_times": {"relaxation_and_ground_state": ["The learned potential PET-OMat, first guess at the structure, which DFT may not use (6 atoms): 9 s on 4 vCPUs (AMD EPYC).", "Our DFT code, r²SCAN single point, 5 runs (6 atoms): from 9 s (320 k-points, light settings) to 22 s (800 k-points) on 4 vCPUs (Intel Xeon), summing to 75 s.", "Our DFT code, r²SCAN relaxation (6 atoms, 336 k-points, 6 steps): 23 s on 4 vCPUs (Intel Xeon).", "Our DFT code, r²SCAN relaxation (6 atoms, 800 k-points, 5 steps): 10 s on 16 vCPUs (Intel Xeon).", "Our DFT code, r²SCAN single point with band energies (6 atoms, 392 k-points, bands at 327 k-points): 13 s on 16 vCPUs (Intel Xeon).", "Together these used 13 vCPU-minutes."]}}